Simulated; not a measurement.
{"formula": "C3H3N5O4", "space_group": "P2_1/c", "property": "orbital make-up of the electronic states", "method": {"name": "r²SCAN+rVV10, with Löwdin's projections of the states", "program": "our DFT code", "known_error": "In our tests on 61 crystals, our DFT code and VASP agreed within 0.05 eV on a centre and 1 point on a share nine times in ten, but another choice of orbitals often changes a share by 10 to 60% of itself, and typically moves a centre by 0.1 eV, or by 0.3 for an early metal's d and 0.7 for a metal's p."}, "notes": ["Our DFT code projects the states on free atoms' orbitals, made orthogonal by Löwdin's method, and our own script averages over energy, so counts and shares are approximate.", "A shell's centre is the mean energy of the middle 80% of its filled states, over all its element's atoms, and its marks are the means around their 10% and 90% points. Its count includes its share of the bonds, so a formally empty shell has one too.", "What a shell has below the lowest energy that is counted, as in the 2s bands of N, O and F, is left out, so its count can be short.", "Energies are from the valence-band top, and states are counted down to −12 eV. A shell may have gaps between its marks, so its centre is a mean and needn't be a level. Weight in a distant band can pull a mark far out, and the centre too.", "The shares of the highest filled and the lowest empty state are means over any states that are degenerate with them. Those within 0.3 eV can differ, since a flatter band nearby can outweigh that state.", "The rest of the states lies in shells that aren't named, such as most elements' outer s, or in no orbital, as between the atoms.", "The remaining notes are on the crystal's structure and ground state.", "In a crystal of molecules, the gap in r²SCAN+rVV10 was typically 35 to 45% narrower than by G₀W₀ in our tests."], "caution": "The crystal's structure or ground state is in some doubt; see the notes after the results.", "structure": {"cell": {"a": 6.481, "b": 9.172, "c": 10.543, "beta": 104.36}, "sites": [["C", "4e", 0.0704, 0.2005, 0.4205], ["C", "4e", 0.1287, 0.7473, 0.7585], ["C", "4e", 0.3067, 0.5368, 0.6786], ["H", "4e", 0.2166, 0.7421, 0.8597], ["H", "4e", 0.245, 0.0565, 0.1171], ["H", "4e", 0.3706, 0.5046, 0.78], ["O", "4e", 0.2695, -0.0007, 0.4965], ["O", "4e", 0.3011, 0.1896, 0.6225], ["O", "4e", 0.3648, 0.0084, 0.8688], ["O", "4e", 0.4905, 0.7222, 0.5961], ["N", "4e", 0.0128, 0.1538, 0.296], ["N", "4e", 0.0219, 0.6806, 0.5504], ["N", "4e", 0.1502, 0.6474, 0.6678], ["N", "4e", 0.225, 0.1244, 0.5203], ["N", "4e", 0.494, 0.5956, 0.6309]], "relaxed_in": "r²SCAN+rVV10", "starting_structure": "a measured one from the Crystallography Open Database"}, "values": {"filled_shells": {"C 2p": {"electrons_per_atom": 2.4, "centre_eV": -4.86, "lower_mark_eV": -9.1, "upper_mark_eV": -0.5}, "H 1s": {"electrons_per_atom": 0.7, "centre_eV": -5.64, "lower_mark_eV": -9.2, "upper_mark_eV": -3.4}, "O 2p": {"electrons_per_atom": 4.4, "centre_eV": -2.75, "lower_mark_eV": -7.6, "upper_mark_eV": -0.4}, "N 2p": {"electrons_per_atom": 2.8, "centre_eV": -4.72, "lower_mark_eV": -9.0, "upper_mark_eV": -0.6}}, "shares_within_0.3_eV_of_the_valence_band_top_percent": {"O 2p": 45, "C 2p": 26, "N 2p": 26, "the rest": 3}, "shares_within_0.3_eV_of_the_conduction_band_bottom_percent": {"N 2p": 48, "O 2p": 47, "C 2p": 2, "the rest": 3}, "shares_of_the_highest_filled_state_percent": {"O 2p": 45, "C 2p": 29, "N 2p": 23, "the rest": 3}, "shares_of_the_lowest_empty_state_percent": {"N 2p": 49, "O 2p": 45, "C 2p": 2, "H 1s": 1, "the rest": 3}}, "ground_state": {"method": "r²SCAN+rVV10", "program": "our DFT code", "energy_above_hull_meV_per_atom": 630, "magnetic_order": "none"}, "notes_on_the_results": {"notes": ["The remaining notes are on the crystal's structure and ground state.", "Its volume ends 7% smaller than in the measured structure from which it began. The calculation leaves out thermal and zero-point expansion.", "Another structure of this formula, a measured one (COD 7235786) in space group P-1, made of separate C₆H₂O₈N₉ and NH₄ groups, lies 30 meV per atom below the crystal."]}, "run_times": {"this_property": ["Our DFT code, r²SCAN+rVV10 single point with density of states (60 atoms, 36 k-points, 324-point k-mesh for the density of states): 64 s on 16 vCPUs (AMD EPYC)."]}}